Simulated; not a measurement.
{"formula": "GdAg2In", "space_group": "Fm-3m", "property": "Mössbauer parameters", "of": {"nucleus": "155Gd"}, "method": {"name": "r²SCAN", "program": "dft", "known_error": "In our tests its isomer shifts missed 17 measured ones by 0.02 mm/s on average, of a range of 0.7."}, "notes": ["The parameters are for atoms at rest. Velocities are for the γ ray of 86.5 keV. The coupling is eQVzz, for the ground level's tabulated quadrupole moment Q of +1270 mb (Stone, IAEA, INDC(NDS)-0833, 2021).", "The isomer shift is against a source in SmPd₃, from the density at the nucleus by a straight line that is fitted to the measured shifts of 17 sites. Thirteen of those sites are in closely related silicides, and none is in an oxide. In our tests on three metals, Vzz was 0.4 to 1.6 times the measured one.", "Spin–orbit coupling is left out, which can move the gradients at and beside Gd and In. In our tests it moved some heavy elements' by next to nothing, and Bi's in Bi₂Se₃ by over half.", "The gradients are those of the magnetic state, whose order, uneven filling of the orbitals or slight distortion can give a site a gradient or an asymmetry that the structure's symmetry forbids.", "The remaining notes are on the crystal's structure and ground state.", "r²SCAN can choose the wrong magnetic order in a metal."], "caution": "Some of these results are doubtful; see the notes after them.", "values": {"sites": {"Gd": {"isomer_shift_mm_per_s": 0.47, "quadrupole_coupling_mm_per_s": -0.11, "Vzz_1e21_V_per_m2": -0.25, "asymmetry": 0, "Vzz_axis": "along ⟨111⟩ (towards a neighbouring Ag)"}}}, "structure": {"cell": {"a": 6.994}, "sites": [["Gd", "4a", 0, 0, 0], ["Ag", "8c", 0.25, 0.25, 0.25], ["In", "4b", 0.5, 0.5, 0.5]], "relaxed_in": "r²SCAN", "starting_structure": "a measured one from the Crystallography Open Database"}, "ground_state": {"method": "r²SCAN", "program": "dft", "energy_above_hull_meV_per_atom": 0, "magnetic_order": "antiferromagnetic"}, "notes_on_the_results": {"notes": ["At Gd, a coarser mesh of k-points changes the quadrupole coupling by 0.01 mm/s.", "No hyperfine field is given, since in our tests at Eu and Gd its contact part was 3 to 8 times the whole measured field.", "The structure's symmetry would allow no gradient at Gd, but the magnetic order, or a distortion too slight to be shown, breaks that symmetry."]}, "run_times": {"this_property": ["r²SCAN single point with electric field gradients, 2 runs (8 atoms, spin-polarised): 22 s (1,323 k-points) and 45 s (2,704 k-points) on 16 vCPUs (AMD EPYC)."]}}